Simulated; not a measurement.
{"formula": "Y4P2Te", "space_group": "R-3m", "property": "Bader charges", "method": {"name": "r²SCAN+rVV10, with Bader's analysis of the density", "program": "our DFT code", "known_error": "In our tests on over 100 crystals, our DFT code's and VASP's mean charges of an element differed by 0.01 e in the median, and by about 0.3 e at most, in perchlorates, where our DFT code's match a calculation with all the electrons."}, "notes": ["Sites are numbered by element in the order of the structure's list, and are given only where an element's atoms differ by 0.05 e or more.", "A Bader charge is not an oxidation state: in a salt it's usually smaller, and in an alloy it also counts how the atoms share the space.", "Our own script averages the atoms' charges, and gives any maximum of the density on a bond between two like atoms of a non-metal or metalloid to those atoms.", "Electrons between the atoms, as in an electride, count as an atom's unless the density has a maximum there.", "The values leave out spin–orbit coupling.", "The remaining notes are on the crystal's structure and ground state.", "r²SCAN+rVV10 can give a metal moments that are too large, or that the real one lacks, and can choose the wrong order."], "structure": {"cell": {"a": 4.019, "c": 39.975}, "sites": [["Y", "6c", 0, 0, 0.1284], ["Y", "6c", 0, 0, 0.2818], ["P", "6c", 0, 0, 0.4226], ["Te", "3a", 0, 0, 0]], "relaxed_in": "r²SCAN+rVV10", "starting_structure": "a calculated one from the Alexandria database"}, "values": {"mean_charges_e": {"Y": 1.4, "P": -2.11, "Te": -1.39}, "charges_of_unlike_sites_e": {"Y1": 1.05, "Y2": 1.75}, "mean_basin_volumes_Å3": {"Y": 21.2, "P": 31.8, "Te": 38.0}}, "ground_state": {"method": "r²SCAN+rVV10", "program": "our DFT code", "energy_above_hull_meV_per_atom": 62, "magnetic_order": "antiferromagnetic"}, "run_times": {"this_property": ["Our DFT code, r²SCAN+rVV10 single point with Bader charges (14 atoms, 361 k-points, spin-polarised): 57 s on 16 vCPUs (AMD EPYC)."]}}